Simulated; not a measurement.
{"series": "Knocking Ti, kicked with all its shared ligands, off bare TiN(100), along the normal, after a modification (added O)", "what_changes": "the coverage, and with it the site", "about": "These values are gathered from the members' own records, and the series may have further members that aren't given here. A pair of members is compared in the methods that have both. The methods disagree on it if two put it in opposite orders, each by more than any stated margin, and it's otherwise too close to tell if one is within that margin. Signs are counted likewise. A percentage is null where the mean size is within the margin. Agreement between methods doesn't show that they're right.", "quantities": [{"quantity": "the least kick that takes it off, in eV", "methods_and_checks": ["Molecular dynamics in r²SCAN in VASP, on few k-points, with each threshold found to within 3%. Where surfaces are compared, each has one site, chosen for its few bonds to the host, and beside a foreign atom if any is. It needn't be the easiest site. A group's atoms all get the same velocity, and the threshold for a recoil of just one of them could be quite different. A sample was searched again in other functionals. Three thresholds in r²SCAN were checked against electron-beam damage. A threshold's largest part is the energy to free an atom, which was checked by 24 elements' cohesive energies, without zero-point or spin–orbit terms. In r²SCAN those are a mean of 0.36 eV (6%) off, and the differences between elements 0.51 eV (25%), of which 94% have the right sign. The three thresholds meet the marks that were set beforehand, and those differences miss theirs, of 20%. Neither check has a surface of this sort, so it's unchecked."], "members": [{"member": "4 in the cell, or 5.6 per nm²: TiO₂ from atom 37, with 4 bonds to N and Ti", "r²SCAN": 16.3}, {"member": "6 in the cell, or 8.4 per nm²: TiO₄ from atom 51, with 5 bonds to N and Ti", "r²SCAN": 28.9}]}, {"quantity": "the frozen removal energy, in eV", "methods_and_checks": ["In VASP, on few k-points. The energy to take the kicked atoms far away with every atom frozen, theirs and the slab's, as single points on the r²SCAN structure. The slab and the free atoms are each neutral, and each the lowest that a few starting spins led to. The other methods start from r²SCAN's electronic states, and only rVV10 has long-range dispersion. Nothing relaxes, so it's more than a desorption energy. It can't be measured."], "members": [{"member": "4 in the cell, or 5.6 per nm²: TiO₂ from atom 37, with 4 bonds to N and Ti", "r²SCAN": 11.85, "r²SCAN+rVV10": 12.21, "PBEsol": 11.74, "RPBE": 9.87}, {"member": "6 in the cell, or 8.4 per nm²: TiO₄ from atom 51, with 5 bonds to N and Ti", "r²SCAN": 22.12, "r²SCAN+rVV10": 22.55, "PBEsol": 22.3, "RPBE": 19.7}], "agreement": {"margin": 0.1, "all methods": {"on_each_member's_sign": {"agree": 2, "disagree": 0}, "on_each_pair's_order": {"agree": 1, "disagree": 0}}, "r²SCAN+rVV10 against r²SCAN": {"on_each_member's_sign": {"agree": 2, "disagree": 0}, "on_each_pair's_order": {"agree": 1, "disagree": 0}, "mean_difference": 0.395, "mean_absolute_difference_as_percent_of_the_mean_size": 2.3, "mean_absolute_difference_in_changes_between_members_as_percent_of_their_mean_size": 0.7}, "PBEsol against r²SCAN": {"on_each_member's_sign": {"agree": 2, "disagree": 0}, "on_each_pair's_order": {"agree": 1, "disagree": 0}, "mean_difference": 0.035, "mean_absolute_difference_as_percent_of_the_mean_size": 0.9, "mean_absolute_difference_in_changes_between_members_as_percent_of_their_mean_size": 2.8}, "RPBE against r²SCAN": {"on_each_member's_sign": {"agree": 2, "disagree": 0}, "on_each_pair's_order": {"agree": 1, "disagree": 0}, "mean_difference": -2.2, "mean_absolute_difference_as_percent_of_the_mean_size": 13.0, "mean_absolute_difference_in_changes_between_members_as_percent_of_their_mean_size": 4.3}}}]}